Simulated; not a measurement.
{"formula": "U5Ge4", "space_group": "P6_3/mcm", "property": "a calculation that gave no result", "of": {"calculation": "small strains"}, "method": {"name": "small strains, for the crystal as relaxed in r²SCAN", "program": "The DFT code for the ground state"}, "notes": ["The remaining notes are on the crystal's structure and ground state.", "A partly filled 5f shell has several states in r²SCAN, and a calculation can end in one that is up to 0.1 eV per atom above the lowest, with another gap and another ranking of the magnetic orders. In our tests, r²SCAN's volumes for metals with moments on uranium ran from 4% too small to 7% too large.", "DFT can miss strong correlation in the 5f bands of uranium, so the real states at the Fermi level may be quite different.", "r²SCAN can give a metal moments that are too large, or that the real one lacks, and can choose the wrong order."], "caution": "The crystal's structure or ground state is in some doubt; see the notes after the results.", "structure": {"cell": {"a": 8.955, "c": 5.995}, "sites": [["U", "4d", "1/3", "2/3", 0], ["U", "6g", 0.2781, 0, 0.25], ["Ge", "2b", 0, 0, 0], ["Ge", "6g", 0.6208, 0, 0.25]], "relaxed_in": "r²SCAN", "starting_structure": "a calculated one from the Materials Project"}, "ground_state": {"method": "r²SCAN", "program": "dft", "energy_above_hull_meV_per_atom": 0, "magnetic_order": "ferromagnetic"}, "notes_on_the_results": {"notes": ["A strained cell's electrons did not reach self-consistency.", "The remaining notes are on the crystal's structure and ground state.", "The ground state's moments on uranium are the spins alone, without the orbital moments that spin–orbit coupling brings. The real moments on uranium, and their order, may be quite different, and in many such metals they vanish.", "Spin–orbit coupling takes the ground state's density of states at the Fermi level from 0.85 to 1.14 per eV per atom. So large a change may come from a sharp peak, and is then unreliable."]}, "run_times": {"this_calculation": ["r²SCAN relaxation in a fixed cell for the elastic constants, 2 runs (18 atoms, 768 k-points, spin-polarised, 3 steps): 5.5 to 6.6 min each on 16 vCPUs (AMD EPYC).", "r²SCAN relaxation in a fixed cell for the elastic constants, with its SCF unconverged, 4 runs (18 atoms, 768 k-points, spin-polarised): 33 to 88 min each on 16 vCPUs (AMD EPYC), summing to 4.0 h.", "Together these used 67 vCPU-hours."]}}